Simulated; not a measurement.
{"formula": "CsGeVF6", "space_group": "P1", "property": "orbital make-up of the electronic states", "method": {"name": "r²SCAN+U (U = 1 eV on V), with Löwdin's projections of the states", "program": "our DFT code", "known_error": "In our tests on eleven compounds of Cr to Ni, VASP's U, which acts on other orbitals than our DFT code's, gave the d states 1 to 9 points more of the valence edge, in one made the lowest empty state another band's, and moved the d states' centre up by up to 0.4 eV and the anion's p down by up to 0.6 in the five where those were compared, while another choice of orbitals often changes a share by 10 to 60% of itself."}, "notes": ["Our DFT code projects the states on free atoms' orbitals, made orthogonal by Löwdin's method, and our own script averages over energy, so counts and shares are approximate.", "A shell's centre is the mean energy of the middle 80% of its filled states, over all its element's atoms, and its marks are the means around their 10% and 90% points. Its count includes its share of the bonds, so a formally empty shell has one too.", "What a shell has below the lowest energy that is counted, as in the 2s bands of N, O and F, is left out, so its count can be short.", "Energies are from the valence-band top, and states are counted down to −12 eV, or −17 for Cs 5p and Ge 4s. A shell may have gaps between its marks, so its centre is a mean and needn't be a level. Weight in a distant band can pull a mark far out, and the centre too.", "The U lowers the filled states of the shell that it acts on and raises the empty ones, so these figures depend on its size.", "The shares of the highest filled and the lowest empty state are means over any states that are degenerate with them. Those within 0.3 eV can differ, since a flatter band nearby can outweigh that state.", "The rest of the states lies in shells that aren't named, such as most elements' outer s, or in no orbital, as between the atoms. Most metals' empty p shells aren't projected on, so their neighbours' counts and shares take in part of that weight.", "The empty d shell of Cs isn't projected on, so the other atoms' shares take in part of that weight.", "These states are calculated without spin–orbit coupling, which would split Cs 5p.", "The remaining notes are on the crystal's structure and ground state.", "In our tests on five chlorides and bromides, the gap in r²SCAN with a U was up to 1.5 eV too narrow. We have tested no fluoride, whose gap may be several eV too narrow.", "r²SCAN+U can choose the wrong magnetic order, or give one to a crystal that really has none."], "caution": "The crystal's structure or ground state is in some doubt; see the notes after the results.", "values": {"filled_shells": {"Cs 5p": {"electrons_per_atom": 6.0, "centre_eV": -7.13, "lower_mark_eV": -7.4, "upper_mark_eV": -5.5}, "Ge 4s": {"electrons_per_atom": 1.7, "centre_eV": -5.27, "lower_mark_eV": -9.2, "upper_mark_eV": -1.9}, "Ge 4p": {"electrons_per_atom": 0.9, "centre_eV": -4.75, "lower_mark_eV": -6.9, "upper_mark_eV": -1.9}, "V 3d": {"electrons_per_atom": 3.0, "centre_eV": -2.32, "lower_mark_eV": -6.0, "upper_mark_eV": 0.0}, "F 2p": {"electrons_per_atom": 5.6, "centre_eV": -4.88, "lower_mark_eV": -6.8, "upper_mark_eV": -3.6}}, "shares_within_0.3_eV_of_the_valence_band_top_percent": {"V 3d": 79, "F 2p": 18, "Ge 4p": 1, "the rest": 1}, "shares_within_0.3_eV_of_the_conduction_band_bottom_percent": {"V 3d": 84, "F 2p": 14, "Ge 4p": 1, "the rest": 2}, "shares_of_the_highest_filled_state_percent": {"V 3d": 75, "F 2p": 22, "Ge 4s": 1, "the rest": 2}, "shares_of_the_lowest_empty_state_percent": {"V 3d": 83, "F 2p": 13, "Ge 4p": 2, "the rest": 2}, "other_spins_edge_below_the_valence_band_top_eV": 1.83, "other_spins_edge_above_the_conduction_band_bottom_eV": 1.2, "top_and_bottom_have_opposite_spins": false}, "structure": {"cell": {"a": 5.711, "b": 5.831, "c": 5.658, "alpha": 88.91, "beta": 89.66, "gamma": 63.67}, "sites": [["Cs", "1a", 0, 0, 0], ["Ge", "1a", 0.3347, 0.3593, 0.4641], ["V", "1a", 0.6655, 0.6329, 0.4296], ["F", "1a", 0.022, 0.5284, 0.2721], ["F", "1a", 0.3152, 0.6854, 0.5692], ["F", "1a", 0.5182, 0.9203, 0.2261], ["F", "1a", 0.5023, 0.4469, 0.2078], ["F", "1a", 0.7703, 0.7648, 0.6725], ["F", "1a", 0.8011, 0.2961, 0.5559]], "relaxed_in": "r²SCAN+U (U = 1 eV on V)", "starting_structure": "a calculated one from the Alexandria database"}, "ground_state": {"method": "r²SCAN+U", "program": "our DFT code", "energy_above_hull_meV_per_atom": 103, "magnetic_order": "ferromagnetic", "kind_of_order_is_decided_in_this_method": false}, "notes_on_the_results": {"notes": ["The highest energy at which Cs 5p holds most of the states is −7.09 eV, and the next band begins 0.25 eV above that.", "The remaining notes are on the crystal's structure and ground state.", "The crystal's relaxation moved far from the starting structure.", "The magnetic order is undecided, since the lowest states are too close to rank with confidence.", "The electrons with a U may settle in several states, and this is the lowest that a search found in this cell."]}, "run_times": {"this_property": ["Our DFT code, r²SCAN+U single point with density of states (9 atoms, 5×5×5 k-mesh, 1,210-point k-mesh for the density of states, spin-polarised): 3.3 min on 16 vCPUs (Intel Xeon)."]}}